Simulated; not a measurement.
{"material": "amorphous SiO₂/largely crystalline HfO₂ with an oxide layer of 75% Te and 25% Ga", "family": "dipole layers between amorphous silica and largely crystalline hafnia", "design": {"dopant": "Ga", "codopant": "Te", "share": 75}, "added_cations_1e14_per_cm2": {"Ga": 1.81, "Te": 5.44}, "method": "Learned potentials made this structure. NEP89 quenched the two films, and PET-MAD relaxed them, and then, with every mass set to 25 u, melted the middle of the stack at 5000 K, held it at 3200 K for 4.5 ps, cooled it to 1400 K in 9 ps and then to 100 K, and relaxed it. r²SCAN at 500 eV (PAW, Γ point, dipole correction) then relaxed it for up to 12 steps, towards 0.12 eV/Å. Atoms tagged 0 stayed where the potentials put them, and those tagged 2 moved as one body. The undoped stacks' and crystalline oxides' values were calculated beforehand in the DFT code, with the same PAW files. A threshold shift is the vacuum step of a blank, which is the same stack with a layer of HfO₂, less this stack's.", "check_against_measurements": "This method missed its check: for six elements, differences between mean shifts were 0.32 V off, where 0.25 was allowed and predicting no change gives 0.44. That supports a large change's direction, and not its size. The other quantities are unchecked. No measured shift was compared for Ga. No measured shift was compared for Te.", "limits": "There is no silicon channel, gate metal or fixed charge, and the layer was put at the interface by hand. The potentials have no explicit long-range electrostatics. PET-MAD's energies favour large dipoles more than r²SCAN's do, so it probably exaggerates differences between layers. The slab's free faces can set its gap. The melt's height is fixed by an assumed volume for each oxide, which the added thickness mostly repeats.", "note": "This is one small glass. Its step scatters from glass to glass by 0.6 to 1.2 V, depending on the layer, so only the mean of many is a prediction. A state's shares are as the DFT code divides it among the atoms, and another division would give other shares.", "zero_of_the_shifts": "The blank only adds HfO₂ to HfO₂, which should shift nothing, yet its vacuum step lies 0.26 ± 0.05 V from that of the stack with no layer, for an unknown cause. So the zero of these shifts is unsure by about that much, and those from the blank were mostly more negative than the measured ones.", "threshold_shift_of_all_cells_V": {"mean": -0.64, "standard_error": 0.068, "cells": 127, "mean_from_the_stack_with_no_layer": -0.374}, "r2SCAN": {"vacuum_step_hafnia_less_silica_eV": -1.811, "slab_gap_eV": 3.365, "highest_filled_state_shares": {"O": 0.94, "Si": 0.01, "Hf": 0.04, "Ga": 0.0, "Te": 0.01}, "lowest_empty_state_shares": {"O": 0.43, "Si": 0.0, "Hf": 0.05, "Ga": 0.01, "Te": 0.5}, "threshold_shift_V": 1.063, "largest_force_left_eV_per_angstrom": 0.075, "dopants": {"Ga": {"effective_coordination_number": 4.23, "oxygen_bond_angstrom": 1.898, "share_of_its_oxygens_on_Si": 0.11, "share_of_its_oxygens_on_Hf": 0.56}, "Te": {"effective_coordination_number": 3.2, "oxygen_bond_angstrom": 1.908, "share_of_its_oxygens_on_Si": 0.06, "share_of_its_oxygens_on_Hf": 0.61}}, "Si_O_Si_bridges": 46, "oxygens_on_one_Si": 4, "O_O_bonds": 0}, "structure_from_the_learned_potentials": {"cell_angstrom": [10.5, 10.5, 30.0], "elements": "O Si Si O Si Si O O O O O O O O Si Si O Si O O Si O Si O O O O O O O O O Si Si Si Si O Si O O O O O O O O O Si Si Si O O Si O Si Si Si O O Si O Si O O O O O O O O Si O O O O Hf O Hf Hf O O Hf O O Hf O O O O O O O O O Hf O O O O Hf Hf O Hf Hf Hf O O Hf O Hf O O Hf Hf Hf O Hf O Hf Hf O Hf O O O O O O O O O O O O Hf O O Hf O O Hf Hf O O Ga O O Te O O O O O Te O O Te O Ga Te O O O O Te O Te", "tags": "00111101010010011110101010000111100000111001111110000100010111100000100121211221211121122222111212121221122221222221121211111112212111122221121211111111111111111111111", "positions_angstrom": [[3.792, 8.636, 7.879], [7.759, 6.128, 6.146], [9.722, 1.043, 9.691], [5.87, 0.823, 10.598], [0.328, 8.613, 9.253], [2.387, 9.571, 11.335], [2.529, 9.743, 5.95], [4.04, 5.138, 10.042], [0.84, 8.974, 7.753], [9.851, 7.295, 9.286], [9.82, 1.981, 8.281], [0.315, 0.647, 6.261], [8.929, 6.652, 13.273], [5.934, 2.507, 5.855], [5.158, 8.145, 8.62], [7.081, 0.292, 11.512], [5.872, 5.076, 14.24], [3.159, 1.344, 9.293], [1.97, 2.414, 12.781], [5.305, 6.587, 8.238], [0.809, 1.406, 12.27], [7.894, 6.068, 7.757], [5.427, 5.323, 12.711], [7.062, 10.428, 5.81], [6.682, 3.122, 9.788], [6.581, 5.103, 5.698], [7.075, 1.338, 8.008], [5.059, 8.904, 5.572], [7.426, 7.683, 5.737], [6.51, 9.319, 12.052], [0.26, 4.434, 13.743], [8.306, 0.763, 10.493], [7.588, 4.026, 10.788], [0.003, 4.905, 6.285], [1.467, 10.311, 7.034], [2.9, 5.617, 6.079], [6.392, 8.9, 7.878], [5.436, 4.038, 6.163], [1.507, 8.502, 10.412], [5.106, 8.382, 10.158], [8.563, 3.189, 11.768], [0.161, 3.307, 6.132], [8.515, 2.015, 5.959], [6.585, 4.862, 11.684], [1.367, 10.355, 12.342], [0.314, 1.684, 10.721], [3.035, 2.774, 10.117], [8.53, 2.26, 13.12], [6.082, 1.706, 9.238], [7.073, 1.446, 6.389], [10.377, 5.223, 7.884], [4.625, 1.343, 8.587], [3.629, 8.592, 6.243], [8.628, 4.998, 9.978], [6.535, 8.962, 6.238], [9.963, 1.967, 6.661], [4.356, 5.309, 8.503], [1.719, 4.809, 11.306], [9.2, 5.596, 5.564], [3.174, 4.154, 11.019], [3.039, 0.179, 10.382], [5.152, 8.39, 11.759], [10.039, 9.978, 9.52], [1.372, 5.433, 5.611], [4.016, 4.548, 5.492], [2.956, 5.472, 7.704], [5.168, 4.098, 7.778], [2.117, 0.875, 8.108], [10.002, 1.55, 13.233], [3.246, 7.139, 5.671], [9.157, 5.873, 8.736], [2.288, 2.33, 15.607], [4.241, 7.448, 24.508], [3.987, 3.835, 20.869], [0.744, 10.262, 24.463], [5.931, 10.454, 20.47], [4.226, 9.194, 20.833], [0.743, 3.642, 22.973], [4.244, 8.894, 22.986], [2.622, 7.104, 19.524], [5.995, 5.057, 22.492], [9.367, 5.318, 20.353], [7.917, 3.874, 20.858], [7.566, 1.138, 20.188], [4.242, 3.641, 22.976], [2.386, 1.645, 18.878], [2.407, 4.974, 15.313], [5.995, 10.307, 22.502], [0.742, 5.008, 24.448], [7.74, 10.261, 24.463], [7.745, 5.009, 24.448], [2.493, 5.056, 22.492], [2.399, 4.154, 18.797], [6.009, 9.279, 18.876], [2.6, 0.164, 20.31], [7.74, 2.204, 24.504], [7.636, 5.252, 16.278], [7.74, 7.448, 24.507], [4.442, 1.258, 20.178], [5.992, 6.304, 24.078], [6.465, 3.418, 15.601], [4.241, 2.202, 24.506], [0.743, 8.896, 22.989], [5.521, 6.365, 16.078], [4.107, 2.936, 18.93], [2.493, 2.527, 22.691], [9.493, 7.781, 22.697], [7.743, 8.895, 22.987], [9.491, 10.308, 22.507], [7.877, 2.743, 18.951], [5.992, 7.781, 22.695], [2.492, 10.308, 22.504], [9.492, 6.302, 24.078], [9.491, 1.06, 24.087], [2.492, 6.303, 24.078], [0.747, 1.154, 20.712], [9.424, 0.084, 20.31], [0.743, 2.204, 24.503], [7.673, 7.97, 19.101], [5.992, 1.056, 24.085], [0.736, 3.977, 20.858], [0.746, 2.663, 19.32], [4.08, 4.371, 12.391], [0.821, 9.149, 20.705], [6.014, 3.702, 19.238], [4.673, 6.208, 20.101], [4.562, 1.758, 17.325], [9.492, 2.529, 22.693], [4.247, 10.26, 24.46], [5.093, 2.14, 14.724], [4.244, 5.007, 24.449], [7.6, 6.407, 20.42], [3.844, 7.196, 17.06], [6.249, 7.049, 17.943], [4.449, 7.823, 18.849], [9.493, 5.056, 22.491], [5.991, 2.528, 22.692], [7.741, 3.643, 22.974], [2.493, 7.782, 22.696], [6.856, 7.72, 15.101], [2.584, 5.298, 20.429], [2.492, 1.058, 24.086], [9.633, 1.52, 18.842], [0.743, 7.448, 24.507], [1.857, 3.537, 14.247], [3.658, 8.949, 12.165], [9.102, 6.519, 18.389], [2.402, 6.848, 15.2], [9.31, 9.18, 18.892], [7.71, 9.148, 20.88], [8.052, 3.058, 14.394], [7.452, 1.038, 12.885], [1.508, 6.926, 13.342], [3.806, 1.206, 15.704], [0.509, 6.498, 20.361], [5.328, 6.911, 12.325], [0.339, 5.736, 12.388], [7.35, 2.492, 17.122], [6.128, 5.11, 20.514], [8.521, 8.071, 14.39], [9.589, 7.372, 15.899], [2.551, 9.395, 18.742], [4.113, 7.047, 14.568], [9.566, 4.035, 18.749], [9.383, 5.605, 16.737], [5.149, 4.535, 16.686], [1.007, 8.042, 19.118]]}, "structure_after_r2SCAN": {"cell_angstrom": [10.5, 10.5, 30.0], "elements": "O Si Si O Si Si O O O O O O O O Si Si O Si O O Si O Si O O O O O O O O O Si Si Si Si O Si O O O O O O O O O Si Si Si O O Si O Si Si Si O O Si O Si O O O O O O O O Si O O O O Hf O Hf Hf O O Hf O O Hf O O O O O O O O O Hf O O O O Hf Hf O Hf Hf Hf O O Hf O Hf O O Hf Hf Hf O Hf O Hf Hf O Hf O O O O O O O O O O O O Hf O O Hf O O Hf Hf O O Ga O O Te O O O O O Te O O Te O Ga Te O O O O Te O Te", "tags": "00111101010010011110101010000111100000111001111110000100010111100000100121211221211121122222111212121221122221222221121211111112212111122221121211111111111111111111111", "positions_angstrom": [[3.792, 8.636, 7.879], [7.759, 6.128, 6.146], [9.69, 1.03, 9.678], [5.849, 0.842, 10.61], [0.316, 8.612, 9.244], [2.356, 9.583, 11.326], [2.529, 9.743, 5.95], [4.004, 5.15, 10.032], [0.84, 8.974, 7.753], [9.844, 7.292, 9.29], [9.82, 1.981, 8.281], [0.315, 0.647, 6.261], [8.715, 6.665, 13.135], [5.934, 2.507, 5.855], [5.158, 8.145, 8.62], [7.054, 0.285, 11.51], [5.747, 5.014, 14.155], [3.154, 1.344, 9.282], [1.925, 2.418, 12.735], [5.305, 6.587, 8.238], [0.764, 1.401, 12.252], [7.894, 6.068, 7.757], [5.345, 5.309, 12.624], [7.062, 10.428, 5.81], [6.683, 3.12, 9.763], [6.581, 5.103, 5.698], [7.075, 1.338, 8.008], [5.059, 8.904, 5.572], [7.426, 7.683, 5.737], [6.469, 9.316, 12.06], [0.149, 4.44, 13.648], [8.279, 0.736, 10.487], [7.567, 4.03, 10.768], [0.003, 4.905, 6.285], [1.467, 10.311, 7.034], [2.9, 5.617, 6.079], [6.392, 8.9, 7.878], [5.436, 4.038, 6.163], [1.493, 8.512, 10.402], [5.089, 8.406, 10.152], [8.518, 3.186, 11.764], [0.161, 3.307, 6.132], [8.515, 2.015, 5.959], [6.524, 4.855, 11.629], [1.328, 10.352, 12.342], [0.272, 1.672, 10.711], [2.992, 2.783, 10.066], [8.496, 2.26, 13.113], [6.078, 1.702, 9.235], [7.073, 1.446, 6.389], [10.377, 5.223, 7.884], [4.625, 1.343, 8.587], [3.629, 8.592, 6.243], [8.624, 4.993, 9.975], [6.535, 8.962, 6.238], [9.963, 1.967, 6.661], [4.356, 5.309, 8.503], [1.641, 4.796, 11.233], [9.2, 5.596, 5.564], [3.107, 4.155, 10.968], [3.018, 0.202, 10.392], [5.108, 8.394, 11.751], [10.014, 9.969, 9.502], [1.372, 5.433, 5.611], [4.016, 4.548, 5.492], [2.956, 5.472, 7.704], [5.168, 4.098, 7.778], [2.117, 0.875, 8.108], [9.969, 1.558, 13.233], [3.246, 7.139, 5.671], [9.157, 5.873, 8.736], [2.1, 2.317, 15.52], [3.926, 7.293, 24.258], [3.655, 3.665, 20.607], [0.428, 10.107, 24.214], [5.63, 10.317, 20.219], [3.923, 9.039, 20.575], [0.428, 3.487, 22.724], [3.928, 8.739, 22.736], [2.31, 6.99, 19.354], [5.68, 4.902, 22.242], [9.072, 5.161, 20.116], [7.633, 3.714, 20.616], [7.266, 0.984, 19.958], [3.927, 3.486, 22.726], [2.095, 1.509, 18.632], [2.347, 4.983, 15.184], [5.68, 10.152, 22.252], [0.427, 4.852, 24.199], [7.425, 10.106, 24.213], [7.43, 4.853, 24.199], [2.178, 4.901, 22.243], [2.099, 4.03, 18.536], [5.717, 9.126, 18.639], [2.305, 0.034, 20.059], [7.425, 2.049, 24.254], [7.385, 5.069, 16.244], [7.425, 7.293, 24.257], [4.148, 1.107, 19.913], [5.677, 6.148, 23.829], [6.247, 3.27, 15.439], [3.926, 2.047, 24.257], [0.428, 8.74, 22.739], [5.289, 6.199, 15.945], [3.813, 2.816, 18.647], [2.178, 2.372, 22.441], [9.178, 7.626, 22.447], [7.427, 8.74, 22.738], [9.176, 10.152, 22.257], [7.578, 2.584, 18.729], [5.677, 7.626, 22.446], [2.177, 10.153, 22.254], [9.177, 6.147, 23.829], [9.176, 0.905, 23.838], [2.177, 6.148, 23.829], [0.455, 1.013, 20.466], [9.128, -0.065, 20.066], [0.427, 2.049, 24.253], [7.382, 7.818, 18.889], [5.677, 0.901, 23.836], [0.42, 3.825, 20.604], [0.448, 2.504, 19.067], [4.001, 4.361, 12.339], [0.484, 9.006, 20.466], [5.721, 3.556, 19.029], [4.347, 6.052, 19.924], [4.286, 1.528, 17.112], [9.176, 2.374, 22.443], [3.931, 10.105, 24.21], [4.857, 2.053, 14.524], [3.928, 4.852, 24.199], [7.293, 6.254, 20.211], [3.53, 6.978, 16.915], [5.931, 6.858, 17.815], [4.146, 7.673, 18.69], [9.178, 4.901, 22.241], [5.676, 2.373, 22.442], [7.426, 3.488, 22.724], [2.178, 7.627, 22.446], [6.659, 7.598, 15.077], [2.264, 5.144, 20.186], [2.177, 0.903, 23.836], [9.333, 1.367, 18.611], [0.427, 7.293, 24.258], [1.73, 3.556, 14.177], [3.621, 8.959, 12.16], [8.836, 6.369, 18.206], [2.25, 6.849, 15.116], [9.012, 9.04, 18.65], [7.406, 8.993, 20.637], [7.987, 3.053, 14.381], [7.431, 1.024, 12.885], [1.42, 6.899, 13.214], [3.548, 1.113, 15.46], [0.203, 6.357, 20.149], [5.272, 6.903, 12.288], [0.263, 5.724, 12.284], [7.009, 2.238, 16.934], [5.826, 4.972, 20.276], [8.296, 7.999, 14.324], [9.358, 7.209, 15.773], [2.206, 9.259, 18.508], [3.956, 7.065, 14.475], [9.258, 3.887, 18.484], [9.15, 5.435, 16.572], [4.909, 4.34, 16.532], [0.697, 7.891, 18.893]]}, "run_times": ["melt and quench of 2 cells with the learned potential PET-MAD, 64 runs (167 atoms): 2,304 to 5,700 s each on 4 vCPUs (AMD EPYC, Intel Xeon).", "r²SCAN relaxation, 128 runs (167 atoms): 124 to 1,288 s each on 16 vCPUs (AMD EPYC, Intel Xeon).", "HSE06 single point, 3 runs (167 atoms): 437 to 602 s each on 16 vCPUs (AMD EPYC)."]}